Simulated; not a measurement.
{"material": "amorphous Ge₁₇Ag₁₀S₇₃", "nominal_atomic_percent": {"Ag": 10.0, "Ge": 17.0, "S": 73.0}, "how_its_cells_were_made": "The learned potential PET-MAD-S 1.6 cooled 6 melts of about 100 atoms (starting temperature 1100 to 1600 K) at 12 to 17 K/ps, under 1 GPa and with its pressure corrected to DFT's, to 45% of their starting temperature, and then to 300 K in a few ps. VASP, in r²SCAN+rVV10 without spin, then relaxed each glass's atoms and volume at 0 K. The melts were cooled under a load, which was chosen to bring six trial glasses near their measured densities. So fast a quench leaves more disorder than a real glass has, and the composition may really crystallise or unmix.", "cell": "Number 1 of 6. One cell's values scatter about the glass's.", "atoms_in_the_cell": {"Ag": 10, "Ge": 17, "S": 73}, "structure": {"method": "A learned potential's quench, last relaxed in r²SCAN+rVV10 by our DFT code.", "cubic_cell_side_angstrom": 13.337, "positions_angstrom": {"Ag": [[12.67, 7.04, 1.87], [5.25, 9.71, 12.54], [9.56, 4.15, 6.37], [2.8, 4.09, 7.17], [7.67, 8.29, 0.3], [4.8, 8.03, 7.55], [1.31, 0.27, 9.47], [4.5, 6.8, 12.88], [6.76, 4.93, 13.04], [1.59, 6.47, 13.12]], "Ge": [[1.29, 10.26, 13.31], [0.06, 2.86, 6.17], [11.71, 10.35, 4.54], [12.56, 8.52, 7.4], [0.87, 9.62, 10.17], [5.09, 12.34, 8.13], [13.1, 3.08, 12.63], [8.7, 10.43, 11.31], [5.93, 4.52, 8.99], [6.92, 7.6, 10.31], [4.23, 10.87, 4.78], [3.32, 3.68, 11.5], [2.4, 0.48, 6.08], [10.87, 4.17, 12.85], [2.72, 8.71, 2.28], [5.06, 0.61, 11.36], [12.01, 13.26, 6.53]], "S": [[1.16, 4.53, 11.56], [4.81, 8.04, 10.77], [12.42, 10.14, 8.94], [10.64, 7.34, 7.35], [11.89, 12.09, 3.1], [8.3, 5.7, 5.14], [4.45, 0.94, 1.46], [0.71, 7.04, 8.2], [6.64, 4.7, 4.61], [7.91, 9.44, 9.47], [6.67, 1.51, 10.09], [3.14, 8.98, 4.46], [8.16, 6.57, 11.73], [0.56, 12.34, 0.53], [10.7, 11.47, 6.23], [10.54, 9.35, 12.11], [3.17, 6.67, 1.69], [2.1, 2.42, 5.03], [8.06, 10.06, 5.57], [0.51, 12.41, 2.54], [3.39, 12.86, 4.33], [12.81, 1.32, 11.23], [9.57, 0.43, 11.53], [5.11, 11.94, 10.34], [0.79, 12.53, 7.07], [12.7, 4.88, 5.28], [4.43, 4.14, 13.26], [6.11, 3.21, 7.12], [10.9, 1.08, 8.15], [4.25, 10.53, 7.08], [5.49, 2.43, 2.4], [3.78, 0.8, 7.83], [10.44, 4.13, 10.62], [9.53, 5.83, 2.2], [9.54, 1.56, 1.62], [9.36, 12.27, 10.16], [5.82, 10.94, 3.11], [6.86, 6.45, 8.34], [11.24, 3.04, 7.67], [6.68, 8.67, 5.1], [12.23, 1.36, 4.9], [7.43, 10.75, 13.06], [2.17, 8.35, 8.82], [0.55, 9.16, 2.01], [0.02, 9.12, 5.41], [7.25, 12.62, 7.55], [7.07, 3.46, 10.62], [0.44, 8.51, 12.1], [7.98, 2.58, 7.31], [11.44, 0.2, 12.35], [6.31, 8.96, 3.04], [0.46, 2.39, 1.34], [2.97, 1.46, 11.32], [9.53, 9.74, 2.0], [12.39, 3.42, 2.4], [7.59, 6.21, 1.77], [7.19, 11.99, 5.62], [10.59, 8.7, 3.45], [4.91, 5.8, 4.5], [0.16, 4.96, 3.39], [11.67, 5.67, 10.03], [10.41, 7.21, 9.41], [6.84, 1.32, 3.58], [3.41, 10.31, 0.82], [9.06, 2.96, 0.16], [5.7, 0.05, 0.1], [3.76, 4.76, 9.56], [10.75, 6.24, 0.49], [10.85, 10.41, 0.49], [0.94, 2.78, 8.19], [8.66, 2.23, 3.36], [1.72, 11.4, 11.06], [3.86, 6.07, 6.25]]}}, "density": {"method": "The volume that VASP's r²SCAN+rVV10 gave after the learned potential's quench.", "known_error": "It was about 4% under the measured density in 32 chalcogenide glasses and films.", "g_per_cm3": 3.26}, "thermal_conductivity": {"method": "Calculated by the harmonic theory of Allen and Feldman, in r²SCAN+rVV10 without spin, by our plane-wave PAW DFT code. That relaxed the cell's atoms again at its volume, to 0.003 eV/Å, and found its force constants by perturbation theory, at 420 eV and Γ. They were interpolated to 4×4×4 wavevectors. The long-ranged forces of the Born charges are left out in this cell, and the levels there are smeared by 0.05 eV. A mode's diffusivity sums its couplings to the others by the heat flux, and we gave that sum's delta function a Gaussian's standard deviation of 0.6 meV, which is four spacings of the lower half of the modes. The modes have Bose–Einstein statistics, and the structure is frozen at every temperature. Anharmonicity, the long free paths of sound waves, any electrons' heat and a film's interfaces are left out.", "known_error": "It usually reads low, and it failed its check on changes. For about 35 chalcogenide glasses and films at room temperature, it gave a median of about 0.75 of the measured value, and 0.6 to 1.15 for eight in ten. Most bulk selenides read about 0.7, as did Ge₂Sb₂Te₅, the best-measured film, while one laboratory's films and two Te-rich glasses mostly read high. It followed the changes among bulk Ge–Ga–Se glasses, but among like tellurides it did worse than assuming none. Other temperatures are unchecked, and many such glasses soften or crystallise below 600 K.", "at_300_k_w_per_m_k": 0.211, "along_x_y_and_z_at_300_k_w_per_m_k": [0.203, 0.208, 0.221], "by_temperature_w_per_m_k": {"100 K": 0.176, "150 K": 0.194, "200 K": 0.203, "250 K": 0.208, "300 K": 0.211, "400 K": 0.214, "500 K": 0.215, "600 K": 0.216}, "notes_on_the_results": {"cautions": ["Its response to a field was very uneven, or off by over 10% by the program's estimate, so it was run again without the field."]}}, "run_times": ["r²SCAN+rVV10 relaxation, perturbation theory with a field and Allen–Feldman sums in our DFT code (100 atoms): 769 s on 16 vCPUs (AMD EPYC).", "r²SCAN+rVV10 relaxation, perturbation theory and Allen–Feldman sums in our DFT code (100 atoms): 778 s on 16 vCPUs (AMD EPYC)."]}